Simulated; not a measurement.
{"formula": "Cu12Sb4S13", "space_group": "I-43m", "property": "the elastic constants, and the bulk, shear and Young's moduli", "method": {"name": "small strains, starting from the crystal as relaxed in vdW-DF2", "program": "VASP 6.6.1", "run_in": "vdW-DF2", "as_run": ["VASP strained the relaxed crystal, in vdW-DF2."], "in_general": "The cell is strained slightly along each independent direction, its atoms are relaxed, and the elastic constants are read from the stresses, in the ground state's own method and magnetic order. The moduli are Hill's means for a dense polycrystal at 0 K. They say how a perfect crystal gives at first, and nothing of when it yields or breaks. Our DFT code, VASP or ABINIT gives the forces and stresses, and our own scripts fit the constants to them. Outside our DFT code they also relax the atoms, and they correct VASP's stress for its cutoff.", "caveats": ["The ground state's runs didn't search the filling of the open d or f shell, so a state of lower energy, perhaps with a gap, may have been missed."]}, "notes": ["VASP strained the relaxed crystal, in vdW-DF2."], "caution": "Some of these results are doubtful; see the notes after them.", "structure": {"cell": {"a": 10.788}, "sites": [["Cu", "12d", 0.25, 0.5, 0], ["Cu", "12e", 0.2251, 0, 0], ["Sb", "8c", 0.232, 0.232, 0.232], ["S", "2a", 0, 0, 0], ["S", "24g", 0.1166, 0.1166, 0.6352]], "relaxed_in": "vdW-DF2", "starting_structure": "a measured one from the Crystallography Open Database"}, "values": {"bulk_modulus_in_GPa": 47, "shear_modulus_in_GPa": 16, "Young's_modulus_in_GPa": 42}, "notes_on_the_results": {"notes": ["Elastic constants in GPa (atoms relaxed under strains of about 2%): C₁₁ = 64.4, C₁₂ = 37.8, C₄₄ = 17.4.", "A polycrystal, by Hill's mean: bulk modulus 46.7 GPa, shear modulus 15.6 GPa, Young's modulus 42.1 GPa, Poisson's ratio 0.35.", "A strain moves atoms by up to 0.06 Å, so a constant may depend on the strain's size."]}, "run_times": {"this_calculation": ["The learned potential PET-OMat, finite-difference Hessian to precondition DFT's relaxation, 3 runs (29 atoms): 10 to 14 s each on 4 vCPUs (Intel Xeon), summing to 37 s.", "VASP, vdW-DF2 relaxation in a fixed cell for the elastic constants, 3 runs (29 atoms, 6×6×6 k-mesh, spin-polarised): from 30 min (3 steps) to 2.0 h (5 steps) on 32 vCPUs, summing to 4.5 h.", "VASP, vdW-DF2 single point for the elastic constants (29 atoms, 6×6×6 k-mesh, spin-polarised): 13 min on 32 vCPUs (AMD EPYC).", "Together these used 149 vCPU-hours."]}}